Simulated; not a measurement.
{"material": "amorphous Al₀.₆Mg₀.₄O₀.₉₅N₀.₂₄ on 4H-SiC", "family": "amorphous insulators on GaN and silicon carbide", "design": {"channel": "4H-SiC", "host": "Al", "guest": "Mg", "share": 0.4, "nitrogen": 0.2}, "what": "one cell of amorphous Al₀.₆Mg₀.₄O₀.₉₅N₀.₂₄", "formula": "Al36Mg24N14O57", "method": "Quenched from the melt with the learned potential PET-MAD, which also gave the vibrations, and relaxed with its cell in r²SCAN (our DFT code). The gap with vibrations is from one snapshot, so its difference from the gap at rest is noisy. A gap is at Γ. It passes over one filled level for every 20 anions, and up to as many empty ones that are spread over fewer than ten atoms. The optical permittivity is from r²SCAN in VASP.", "check_against_measurements": {"summary": "Barriers for holes were compared with 18 photoemission values from three groups, mostly of simple oxides on GaN. A change of insulator within one group's values was 0.63 eV off, against 1.03 eV for predicting no change, but among the metal oxides alone it was hardly better than predicting no change. Barriers for electrons failed the same check (1.6 eV off, no better than no change), and oxynitrides, the interface's own dipole and the other properties are unchecked.", "properties": {"barrier for holes": {"bar": "missed, with an error in a change of 0.63 eV, where 0.5 was allowed and predicting no change gives 1.03", "least_change_taken_as_resolved": "0.65 eV"}}, "failed": {"barrier for electrons": "an error in a change of 1.63 eV, against a bar of 0.50 and 1.60 for predicting no change"}}, "known_limit": "Against 12 measured cases on GaN and SiC, ten of this method's conduction edges were within about 0.8 eV, as often high as low. MgO's was about 3 eV too low, and that of an oxide of Al and Ti 1.5 eV too high. So a change in the barrier for electrons between insulators was no better than predicting none.", "caveats": ["By our own rule, a cell is partly crystallised if its cations' strongest Bragg peak is over half a perfect crystal's. Glassy ones have 0.15 to 0.4 of it, and some lie between.", "The hybrid's gaps of these glasses can miss those of real films by about 2 eV either way. Silica's is 9.9 eV against a measured 8.9 (Afanas'ev and Stesmans, 2000), and MgO's barriers on GaN are 2.3 eV for holes and 0.1 for electrons, against a measured 1.2 and 2.8 (Supardan and colleagues, 2019)."], "quench_ps": 13.8, "partly_crystallised": false, "density_g_cm3": 2.774, "optical_permittivity_zz": 2.973, "gap_ev": {"r2scan": 3.292, "hse06": 4.162, "dielectric_dependent_pbe0": 5.629, "dielectric_dependent_pbe0_with_vibrations": 5.386}, "cations": {"Al": {"anions_around": 4.056, "median_bond_angstrom": 1.796}, "Mg": {"anions_around": 4.375, "median_bond_angstrom": 2.038}}, "largest_force_left_ev_angstrom": 0.02, "structure_from_learned_potential": {"lattice_angstrom": [[11.664, 0.0, 0.0], [0.0, 11.664, 0.0], [0.0, 0.0, 11.664]], "sites_fractional": [["O", 0.3701, 0.1914, 0.4535], ["O", 0.8451, 0.8529, 0.3851], ["Al", 0.6784, 0.662, 0.6355], ["O", 0.8278, 0.0899, 0.019], ["O", 0.7916, 0.5911, 0.0352], ["Al", 0.9786, 0.119, 0.3192], ["O", 0.0343, 0.992, 0.03], ["Mg", 0.2435, 0.1891, 0.704], ["O", 0.9228, 0.4468, 0.2225], ["Al", 0.0701, 0.6913, 0.3421], ["O", 0.4613, 0.9706, 0.8545], ["Al", 0.4867, 0.1714, 0.3587], ["O", 0.4237, 0.0524, 0.2784], ["Al", 0.3721, 0.6541, 0.6372], ["O", 0.0125, 0.4978, 0.6426], ["Al", 0.9716, 0.0544, 0.7045], ["O", 0.743, 0.3609, 0.0836], ["Al", 0.3497, 0.4429, 0.82], ["Al", 0.8583, 0.974, 0.4863], ["O", 0.4632, 0.9421, 0.4876], ["Al", 0.5835, 0.2577, 0.5705], ["Al", 0.2514, 0.5196, 0.0678], ["Al", 0.0885, 0.9315, 0.4517], ["Al", 0.338, 0.9089, 0.7949], ["O", 0.7559, 0.2946, 0.2981], ["O", 0.5617, 0.6319, 0.1228], ["Al", 0.7738, 0.4547, 0.9641], ["O", 0.122, 0.4075, 0.3449], ["O", 0.033, 0.2385, 0.9607], ["Mg", 0.0638, 0.4103, 0.9448], ["Al", 0.663, 0.9259, 0.174], ["O", 0.7973, 0.4854, 0.4384], ["O", 0.344, 0.4297, 0.4111], ["N", 0.6209, 0.894, 0.3161], ["O", 0.4386, 0.2654, 0.0532], ["N", 0.2081, 0.8602, 0.8695], ["Mg", 0.5436, 0.3184, 0.9307], ["O", 0.6616, 0.4209, 0.8656], ["Al", 0.3282, 0.9365, 0.5512], ["Al", 0.4717, 0.917, 0.3376], ["Mg", 0.2956, 0.2495, 0.955], ["Mg", 0.4618, 0.6044, 0.2519], ["O", 0.3981, 0.7842, 0.3031], ["Mg", 0.2624, 0.6898, 0.8566], ["Mg", 0.1108, 0.2892, 0.2245], ["Al", 0.9354, 0.4614, 0.3725], ["Al", 0.15, 0.441, 0.6771], ["N", 0.7322, 0.9288, 0.5664], ["O", 0.3165, 0.6609, 0.0365], ["N", 0.2722, 0.549, 0.7209], ["N", 0.5776, 0.0054, 0.0703], ["O", 0.396, 0.7598, 0.7574], ["N", 0.2003, 0.3205, 0.5808], ["Mg", 0.0603, 0.8964, 0.1731], ["Al", 0.8562, 0.7839, 0.2493], ["Mg", 0.7606, 0.8952, 0.7367], ["O", 0.9934, 0.5902, 0.4196], ["O", 0.2681, 0.427, 0.9508], ["O", 0.4991, 0.2893, 0.2696], ["O", 0.219, 0.8972, 0.1267], ["Mg", 0.4807, 0.1307, 0.7955], ["N", 0.3858, 0.2851, 0.8048], ["Mg", 0.5941, 0.0264, 0.551], ["N", 0.2209, 0.648, 0.3195], ["Mg", 0.7875, 0.2455, 0.4483], ["Al", 0.0218, 0.2317, 0.8076], ["Mg", 0.4161, 0.0898, 0.1011], ["O", 0.2654, 0.2307, 0.2069], ["Mg", 0.2579, 0.1156, 0.3448], ["Mg", 0.6227, 0.4492, 0.7034], ["N", 0.9986, 0.7366, 0.2099], ["O", 0.3238, 0.0102, 0.6812], ["Al", 0.4759, 0.4856, 0.4617], ["O", 0.9099, 0.46, 0.8975], ["O", 0.2825, 0.0845, 0.9886], ["N", 0.8944, 0.1868, 0.7302], ["O", 0.5354, 0.7612, 0.9424], ["O", 0.7019, 0.9516, 0.8871], ["O", 0.5353, 0.6054, 0.6719], ["O", 0.0351, 0.978, 0.3159], ["N", 0.3413, 0.4771, 0.1883], ["Mg", 0.27, 0.7558, 0.1806], ["O", 0.229, 0.9809, 0.4496], ["Al", 0.7002, 0.8391, 0.4383], ["Al", 0.9693, 0.1341, 0.0474], ["Al", 0.709, 0.6824, 0.1169], ["Al", 0.1917, 0.9643, 0.9931], ["O", 0.4145, 0.622, 0.4879], ["N", 0.7751, 0.8335, 0.1154], ["N", 0.9642, 0.2031, 0.1872], ["O", 0.9203, 0.9391, 0.7964], ["O", 0.5746, 0.5178, 0.3467], ["Al", 0.5651, 0.9096, 0.9415], ["Al", 0.3167, 0.7194, 0.4196], ["N", 0.4898, 0.3797, 0.5735], ["Al", 0.0965, 0.3081, 0.4646], ["O", 0.302, 0.7826, 0.5581], ["O", 0.9473, 0.3365, 0.4677], ["Al", 0.3814, 0.3239, 0.1818], ["O", 0.7574, 0.6611, 0.2638], ["O", 0.6779, 0.6947, 0.4874], ["O", 0.6258, 0.1816, 0.8872], ["Al", 0.2442, 0.4925, 0.3169], ["Mg", 0.858, 0.4246, 0.5913], ["O", 0.9921, 0.9813, 0.5646], ["O", 0.7687, 0.5499, 0.6749], ["Al", 0.4667, 0.6422, 0.0078], ["O", 0.6075, 0.168, 0.4486], ["O", 0.4602, 0.5608, 0.8809], ["Mg", 0.6346, 0.372, 0.2297], ["O", 0.1058, 0.1098, 0.7562], ["O", 0.0812, 0.7842, 0.4635], ["Mg", 0.956, 0.5814, 0.123], ["Mg", 0.916, 0.5697, 0.7705], ["Mg", 0.0217, 0.6586, 0.5726], ["Al", 0.5314, 0.6949, 0.8007], ["Mg", 0.8623, 0.9301, 0.9678], ["O", 0.1151, 0.3513, 0.7941], ["Mg", 0.0546, 0.8414, 0.7905], ["O", 0.1042, 0.1836, 0.3799], ["Al", 0.7084, 0.5856, 0.3838], ["O", 0.7183, 0.3186, 0.6073], ["O", 0.6633, 0.7578, 0.7492], ["Al", 0.8505, 0.3164, 0.1874], ["Al", 0.6868, 0.0826, 0.977], ["O", 0.99, 0.71, 0.7274], ["O", 0.1026, 0.5167, 0.0713], ["O", 0.5829, 0.1431, 0.6679], ["Mg", 0.7302, 0.2117, 0.7502], ["O", 0.8619, 0.1023, 0.4117], ["Al", 0.3447, 0.324, 0.5215]]}, "structure_after_r2scan": {"lattice_angstrom": [[11.396, -0.383, -0.001], [-0.383, 11.612, 0.129], [-0.001, 0.129, 12.059]], "sites_fractional": [["O", 0.3721, 0.2118, 0.4419], ["O", 0.8446, 0.8587, 0.3827], ["Al", 0.6817, 0.6779, 0.6389], ["O", 0.8311, 0.0837, 0.0246], ["O", 0.8011, 0.5857, 0.0423], ["Al", 0.9879, 0.1192, 0.3118], ["O", 0.0407, 0.9876, 0.0346], ["Mg", 0.2346, 0.219, 0.7136], ["O", 0.9148, 0.4419, 0.2266], ["Al", 0.071, 0.6938, 0.3424], ["O", 0.4621, 0.9644, 0.8649], ["Al", 0.4973, 0.2004, 0.3606], ["O", 0.4436, 0.0736, 0.2875], ["Al", 0.3716, 0.6618, 0.6428], ["O", 0.011, 0.4975, 0.6337], ["Al", 0.9676, 0.0482, 0.6968], ["O", 0.7652, 0.3415, 0.0569], ["Al", 0.3433, 0.4509, 0.8254], ["Al", 0.8568, 0.9787, 0.481], ["O", 0.4669, 0.962, 0.4962], ["Al", 0.584, 0.2761, 0.5816], ["Al", 0.241, 0.5142, 0.0701], ["Al", 0.0906, 0.9356, 0.454], ["Al", 0.3409, 0.8981, 0.801], ["O", 0.7372, 0.2515, 0.2544], ["O", 0.5641, 0.5958, 0.1218], ["Al", 0.782, 0.4585, 0.9583], ["O", 0.1085, 0.4121, 0.3504], ["O", 0.0364, 0.2324, 0.9533], ["Mg", 0.0649, 0.4083, 0.9355], ["Al", 0.6574, 0.9186, 0.1779], ["O", 0.7873, 0.4636, 0.4279], ["O", 0.3478, 0.4477, 0.4091], ["N", 0.6161, 0.892, 0.3189], ["O", 0.4591, 0.2836, 0.0548], ["N", 0.2048, 0.8533, 0.8745], ["Mg", 0.5372, 0.3219, 0.9106], ["O", 0.6598, 0.4386, 0.8692], ["Al", 0.3312, 0.9423, 0.5632], ["Al", 0.4747, 0.9388, 0.3523], ["Mg", 0.2965, 0.2483, 0.9559], ["Mg", 0.4818, 0.4957, 0.2401], ["O", 0.3646, 0.8327, 0.3262], ["Mg", 0.2049, 0.685, 0.8086], ["Mg", 0.1337, 0.2939, 0.2272], ["Al", 0.9387, 0.4565, 0.37], ["Al", 0.1463, 0.4393, 0.6695], ["N", 0.7282, 0.9308, 0.5627], ["O", 0.3284, 0.6486, 0.0702], ["N", 0.2677, 0.5468, 0.7189], ["N", 0.575, 0.0008, 0.0755], ["O", 0.3954, 0.7585, 0.7604], ["N", 0.197, 0.3263, 0.5752], ["Mg", 0.0803, 0.902, 0.1782], ["Al", 0.8573, 0.7864, 0.2523], ["Mg", 0.7483, 0.9133, 0.739], ["O", 0.9851, 0.5917, 0.421], ["O", 0.2576, 0.4245, 0.9531], ["O", 0.5013, 0.3166, 0.2609], ["O", 0.2455, 0.9064, 0.1221], ["Mg", 0.4652, 0.1215, 0.793], ["N", 0.3828, 0.2931, 0.81], ["Mg", 0.6034, 0.0434, 0.5539], ["N", 0.2222, 0.6487, 0.3248], ["Mg", 0.7804, 0.2466, 0.4076], ["Al", 0.0139, 0.2196, 0.8075], ["Mg", 0.3834, 0.0509, 0.1179], ["O", 0.269, 0.1902, 0.1964], ["Mg", 0.2611, 0.1139, 0.3537], ["Mg", 0.6269, 0.4637, 0.711], ["N", 0.0029, 0.7431, 0.2144], ["O", 0.3358, 0.0043, 0.6934], ["Al", 0.4747, 0.5125, 0.4771], ["O", 0.9147, 0.4651, 0.8841], ["O", 0.2879, 0.0848, 0.9796], ["N", 0.8834, 0.1668, 0.7338], ["O", 0.539, 0.7547, 0.9496], ["O", 0.7005, 0.9541, 0.893], ["O", 0.5349, 0.6108, 0.6783], ["O", 0.0543, 0.9845, 0.3155], ["N", 0.2994, 0.437, 0.1905], ["Mg", 0.2887, 0.7587, 0.1918], ["O", 0.23, 0.9972, 0.4723], ["Al", 0.6946, 0.8383, 0.4376], ["Al", 0.9779, 0.1304, 0.0503], ["Al", 0.7115, 0.6655, 0.1245], ["Al", 0.1952, 0.9589, 0.9871], ["O", 0.4106, 0.6417, 0.5017], ["N", 0.7684, 0.8263, 0.1221], ["N", 0.9786, 0.2053, 0.1826], ["O", 0.9158, 0.9263, 0.7859], ["O", 0.5681, 0.54, 0.3661], ["Al", 0.5617, 0.9054, 0.9517], ["Al", 0.3122, 0.731, 0.4279], ["N", 0.487, 0.392, 0.5741], ["Al", 0.0891, 0.3063, 0.4647], ["O", 0.2941, 0.7877, 0.5683], ["O", 0.937, 0.3293, 0.4662], ["Al", 0.3736, 0.3031, 0.1744], ["O", 0.7634, 0.654, 0.2672], ["O", 0.6897, 0.693, 0.4918], ["O", 0.6237, 0.1833, 0.8909], ["Al", 0.239, 0.4963, 0.3207], ["Mg", 0.8506, 0.4304, 0.5813], ["O", 0.991, 0.9834, 0.5589], ["O", 0.7794, 0.5715, 0.6686], ["Al", 0.4675, 0.6323, 0.0148], ["O", 0.6151, 0.1976, 0.4572], ["O", 0.454, 0.5605, 0.8856], ["Mg", 0.6214, 0.2833, 0.1446], ["O", 0.1035, 0.1075, 0.7523], ["O", 0.0862, 0.7871, 0.4591], ["Mg", 0.9573, 0.5834, 0.1294], ["Mg", 0.9264, 0.5703, 0.76], ["Mg", 0.0365, 0.6593, 0.5679], ["Al", 0.5289, 0.6933, 0.8088], ["Mg", 0.8534, 0.9221, 0.978], ["O", 0.1109, 0.3449, 0.7835], ["Mg", 0.057, 0.8526, 0.7885], ["O", 0.1116, 0.1919, 0.3771], ["Al", 0.7133, 0.5827, 0.3893], ["O", 0.7128, 0.3397, 0.641], ["O", 0.6653, 0.7635, 0.7555], ["Al", 0.8558, 0.3083, 0.1745], ["Al", 0.6879, 0.0832, 0.9763], ["O", 0.0467, 0.7006, 0.7317], ["O", 0.0911, 0.5221, 0.0577], ["O", 0.5754, 0.1508, 0.6698], ["Mg", 0.7257, 0.2158, 0.755], ["O", 0.8659, 0.104, 0.3999], ["Al", 0.3437, 0.3351, 0.5141]]}, "run_times": ["r²SCAN and HSE06 on the channel's crystal in our DFT code (8 atoms): 8 s on 16 vCPUs (Intel Xeon).", "melt, quench and vibrations of the glass with PET-MAD, 6 runs (131 atoms): 2,327 to 3,266 s each on 4 vCPUs (AMD EPYC).", "r²SCAN relaxation of the glass in our DFT code, 6 runs (131 atoms): 96 to 586 s each on 16 vCPUs (AMD EPYC, Intel Xeon).", "levels of the glass in our DFT code, once with HSE06 and twice with dielectric-dependent PBE0, 6 runs (131 atoms): 287 to 531 s each on 16 vCPUs (AMD EPYC, Intel Xeon).", "melt and quench of the insulator on the channel with PET-MAD, 10 runs (299 atoms): 925 to 2,479 s each on 16 vCPUs (AMD EPYC, Intel Xeon).", "r²SCAN relaxation of the stack in our DFT code, 10 runs (395 atoms): 155 to 489 s each on 16 vCPUs (AMD EPYC, Intel Xeon)."]}